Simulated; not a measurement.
{"formula": "LuBiV2O8", "space_group": "I-4m2", "property": "refractive index and optical absorption", "method": {"name": "r²SCAN by independent particles, moved to HSE06's gap, without excitons, local fields, phonons or spin–orbit coupling", "program": "dft", "known_error": "In our tests on 54 crystals with direct gaps over 1.2 eV, it missed the refractive index measured below the gap by 3% on average, while Abbe numbers were about a quarter too high, and absorption near the edge was often only half the measured."}, "notes": ["If p, d or f levels of Bi form a band edge, spin–orbit coupling mixes them, which can brighten a weak or forbidden transition, though not one that parity forbids.", "r²SCAN puts lutetium's filled 4f level too high, so it may form the valence top here or mix into it, where a real crystal's doesn't.", "The onsets share the error of HSE06's gap. In our tests on 25 oxides of early transition metals to which it gave 2 to 4 eV, HSE06 missed the measured gap, mostly an edge of absorption, by 0.4 eV on average, and was usually too wide.", "Coordinates of k are in the reciprocal axes of the conventional cell."], "caution": "Some of these results are doubtful; see the notes after them.", "structure": {"cell": {"a": 7.163, "c": 6.325}, "sites": [["Lu", "2a", 0, 0, 0], ["Bi", "2c", 0, 0.5, 0.25], ["V", "2b", 0, 0, 0.5], ["V", "2d", 0, 0.5, 0.75], ["O", "8i", 0.1792, 0, 0.6778], ["O", "8i", 0.3118, 0, 0.0824]], "relaxed_in": "r²SCAN", "starting_structure": "a guess, made by putting other elements into another crystal's structure, and relaxing or resizing it with learned potentials"}, "values": {"refractive_index_at_long_wavelengths": 2.19, "electronic_permittivity": 4.81, "refractive_index_at_589_nm": 2.27, "refractive_index_at_589_nm_by_polarisation": {"across c": 2.2, "along c": 2.41}, "birefringence_at_long_wavelengths": 0.193, "birefringence_at_589_nm": 0.217, "abbe_number": 21, "onset_of_direct_absorption_at_1_per_μm_eV": 4.25, "onset_above_band_gap_eV": 0.33, "onset_of_direct_absorption_at_10_per_μm_eV": 4.28, "direct_absorption_at_589_nm_per_μm": 0, "efficiency_of_an_ideal_solar_cell_0.5_μm_thick_by_direct_absorption_percent": 0.0}, "ground_state": {"method": "r²SCAN", "program": "dft", "energy_above_hull_meV_per_atom": 12, "magnetic_order": "none"}, "notes_on_the_results": {"notes": ["Every transition is moved up by 0.98 eV, which makes the least direct gap 4.25 eV, as in HSE06. The band gap in HSE06 is 3.92 eV, and without phonons nothing is absorbed between the two.", "The transition across r²SCAN's least direct gap, at a point near k = (0.4, 0.4, 0.5), is weak: its Kane energy 2|p|²/m is 0.79 eV, as a mean over polarisations (0.30 across c and 1.8 along c). The first transition at that point whose mean Kane energy is 1 eV or more lies 1.18 eV higher. But absorption is strong just above that gap, so the transition across the least direct gap doesn't describe the edge.", "Up to 11 eV, the mean ε₂, smoothed by 0.1 eV, has 5 peaks, of which the lowest in energy and the most prominent are 4.3 at 4.6 eV, 5.9 at 5.4 eV, 7.1 at 7.4 eV and 7.0 at 8.2 eV.", "Spin–orbit coupling, which is left out, narrows the least direct gap by 0.35 eV, and may move the onsets by as much.", "The remaining notes are on the crystal's structure and ground state.", "Without spin–orbit coupling, a wide gap in r²SCAN of an oxide of Bi is typically within about 10% of the measured edge of absorption."]}, "run_times": {"this_property": ["HSE06 single point with band energies (12 atoms, 4×4×4 k-mesh, bands at 3 k-points): 29 s on 16 vCPUs (Intel Xeon).", "r²SCAN single point with independent-particle optics (12 atoms, 5×5×5 k-mesh, 108 bands, k·p interpolation between the k-points): 29 s on 4 vCPUs (AMD EPYC).", "r²SCAN single point with independent-particle optics (12 atoms, 5×5×5 k-mesh, 1 k-point for the optics, 35 empty bands): 12 s on 4 vCPUs (AMD EPYC).", "Together these used 10 vCPU-minutes."]}}